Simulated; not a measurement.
{"formula": "CdZn4Se5", "space_group": "R3m", "property": "spin–orbit splittings at the band edges", "method": {"name": "r²SCAN with spin–orbit coupling", "program": "dft", "known_error": "In our tests on 11 semiconductors with no atom heavier than tellurium, r²SCAN's split-off energies were typically 5% under the measured ones (in Carrier and Wei, arXiv:cond-mat/0403409), while its gaps are usually too narrow, and its spin splittings have had only one test against measurement (Sakano et al., arXiv:1205.3005)."}, "notes": ["The bands, and so the gap, were made self-consistent with spin–orbit coupling, with no atom moved.", "The remaining notes are on the crystal's structure and ground state.", "The gap in r²SCAN is typically 20 to 30% too narrow, by our tests."], "caution": "The crystal's structure or ground state is in some doubt; see the notes after the results.", "values": {"r²SCAN_gap_without_the_coupling_eV": 1.4, "r²SCAN_gap_with_the_coupling_eV": 1.28, "valence_top_at": "Γ", "conduction_bottom_at": "Γ", "valence_spin_splitting_meV": 0, "valence_spin_splitting_coefficient_α_eV_Å": "under 0.05", "conduction_spin_splitting_meV": 0, "conduction_spin_splitting_coefficient_α_eV_Å": "under 0.05"}, "measured": ["Measured on Cd0.2Zn0.8Se (alloy, zincblende, F-43m): band gap 2.37 eV (film, 300 K, spectroscopic ellipsometry)."], "structure": {"cell": {"a": 4.061, "c": 50.14}, "sites": [["Cd", "3a", 0, 0, 0], ["Zn", "3a", 0, 0, 0.1979], ["Zn", "3a", 0, 0, 0.4018], ["Zn", "3a", 0, 0, 0.5958], ["Zn", "3a", 0, 0, 0.7998], ["Se", "3a", 0, 0, 0.0526], ["Se", "3a", 0, 0, 0.2468], ["Se", "3a", 0, 0, 0.4507], ["Se", "3a", 0, 0, 0.6445], ["Se", "3a", 0, 0, 0.8487]], "relaxed_in": "r²SCAN", "starting_structure": "a calculated one from the Alexandria database"}, "ground_state": {"method": "r²SCAN", "program": "dft", "energy_above_hull_meV_per_atom": 17, "magnetic_order": "none"}, "notes_on_the_results": {"notes": ["Without the coupling, neither edge is a threefold level that lies clear of the other bands, so no split-off energy is given.", "Spins at the valence edge: the band's two branches lie within 1 meV of each other. Near Γ they have no splitting that is linear in k, or one with a coefficient under 0.05 eV Å.", "Spins at the conduction edge: the band's two branches lie within 1 meV of each other. Near Γ they have no splitting that is linear in k, or one with a coefficient under 0.05 eV Å.", "The remaining notes are on the crystal's structure and ground state.", "Another structure of this formula, one from the Materials Project in space group I-4m2, lies 8 meV per atom below the crystal."]}, "run_times": {"this_property": ["r²SCAN+SOC single point with band energies (10 atoms, 49 k-points, with a search for the band edges over many further k-points): 30 s on 16 vCPUs (AMD EPYC)."]}}